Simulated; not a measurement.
{"formula": "PuS", "space_group": "R-3m", "property": "optical response and colour of a metal", "method": {"name": "r²SCAN", "program": "dft", "known_error": "In our tests on 21 metals, its reflectance near 633 nm missed the measured one by 4 percentage points in the median, but by 19 to 28 in copper, TiN and AuAl₂, and in an earlier test by 38 in VN."}, "notes": ["The spectrum is that of independent particles, without local fields or spin–orbit coupling. The free electrons' damping isn't calculated, but taken as 0.1 eV. The transitions between bands are smeared by 0.1 eV, and their lifetimes, which would smooth peaks and dips, are left out.", "A reflectance is a flat surface's at normal incidence, and the colour is that of its mirror reflection in daylight. They and ε are means over polarisations. The film is free-standing and has that mean ε, and the sunlight is AM1.5G. The sphere is far smaller than the wavelength, and a value for a range is a mean over photon energy.", "These are the figures of the magnetic order that is given, and can change much with that order. The plasma energy and colour can be far off if the moments are false. Correlation, which makes the electrons of a narrow f band heavier, is left out, so the real plasma energies are probably lower. r²SCAN misplaces the f levels of Pu, so the transitions from or to them are unreliable.", "The lowest plasmon is taken as the first energy at which ε₁ rises through zero with an ε₂ under 2, or under 5 if that zero is sharp. The strongest peak of energy loss can lie far higher. Over 8 eV ε₁ often grazes zero, so the plasmon can be many eV wide, and another zero could have counted. Its energy hasn't been tested against measurement.", "The remaining notes are on the crystal's structure and ground state.", "A partly filled 5f shell has several states in r²SCAN, and a calculation can end in one that is up to 0.1 eV per atom above the lowest, with another gap and another ranking of the magnetic orders. In our tests, r²SCAN's volumes for metals with moments on plutonium ran from 6% too small to 10% too large. An order of the 5f electrons can distort a crystal far more here than it really does: in our tests it strained a cubic one by 3.5%.", "The ground state's moments on plutonium are the spins alone, without the orbital moments that spin–orbit coupling brings. The real moments on plutonium, and their order, may be quite different, and in many such metals they vanish.", "DFT can miss strong correlation in the 5f bands of plutonium, so the real states at the Fermi level may be quite different.", "r²SCAN can give a metal moments that are too large, or that the real one lacks, and can choose the wrong order."], "structure": {"cell": {"a": 3.88, "c": 10.205}, "sites": [["Pu", "3a", 0, 0, 0], ["S", "3b", 0, 0, 0.5]], "relaxed_in": "r²SCAN", "starting_structure": "a measured one from the Crystallography Open Database"}, "values": {"unscreened_plasma_energy_of_free_electrons_eV": 0.75, "least_unscreened_plasma_energy_over_polarisations_eV": 0.41, "polarisation_of_plasmon_and_onset": "across c", "lowest_plasmon_eV": 13.47, "interband_onset_eV": null, "reflectance_percent": {"450 nm": 28, "550 nm": 47, "633 nm": 58, "650 nm": 57}, "permittivity_at_633_nm": {"ε1": -2.3, "ε2": 14}, "interband_ε2": {"0.5 eV": 16, "0.75 eV": 35, "1 eV": 30, "1.25 eV": 32, "1.5 eV": 18, "2 eV": 13, "3 eV": 5.6, "5 eV": 4.8}, "plasmonic_quality_−ε1/ε2_at_633_nm": 0.16, "colour_CIELAB": {"L*": 75, "a*": 5, "b*": 22, "C*": 23}, "sunlight_absorbed_by_an_opaque_piece_percent": 50, "daylight_through_a_10_nm_film_percent": 44, "width_of_hyperbolic_range_eV": 0.0, "absorption_of_a_small_sphere_in_water_um2_per_um3": {"400 to 700 nm": 27, "700 to 1350 nm": 5.1}, "mean_interband_ε2_from_800_to_2500_nm": 28}, "ground_state": {"method": "r²SCAN", "program": "dft", "energy_above_hull_meV_per_atom": 0, "magnetic_order": "antiferromagnetic"}, "notes_on_the_results": {"notes": ["The free electrons' plasma energy is 0.75 eV (0.9 across c and 0.4 along c). The plasmon is given for light polarised across c, where the crystal conducts best. That polarisation's ε₁ first rises through zero at 2.61 eV, but with an ε₂ of 4.8 that is too damped to count as a plasmon. With such a loss a zero counts only if its width is under a fifth of its energy, and this one's width is 1.24 eV. The lowest zero that is sharp, or has little loss, is the plasmon at 13.47 eV.", "Up to 8 eV, the mean ε₂ of the transitions between bands has a local peak of 34 at 0.8 eV. For light polarised across c, the ε₂ of the transitions between bands is already over 1 at 0.3 eV, the lowest energy that is looked at, so no onset is given. A clear window, in which it stays under 1 just above the plasmon, is looked for only where the plasmon lies under 5 eV.", "At 633 nm, by axis, ε is −7.9 + 11i across c and 8.9 + 21i along c. Depending on the polarisation, it reflects 62% across c and 50% along c, a contrast of 13 points by the unrounded values.", "Between 0.5 and 5 eV, a small sphere of it in water absorbs with its most prominent peak at 2.32 eV, where its cross-section for each volume is 35 μm² per μm³ and ε is −2.2 + 5.5i for the polarisation that absorbs most. The sphere's plasmon needs ε₁ near −3.5 and a small ε₂.", "From 1.31 eV to 2.60 eV, ε₁ is negative for one polarisation and positive for another. But to count as hyperbolic it has to be larger in size than ε₂ in both, and no such range is 0.05 eV wide. Within that stretch it comes nearest at 1.91 eV, where ε is −8.1 + 12i across c and 12 + 19i along c.", "The remaining notes are on the crystal's structure and ground state.", "The crystal's relaxation began in space group Fm-3m with 2 atoms in the primitive cell, and didn't keep that symmetry.", "Spin–orbit coupling takes the ground state's density of states at the Fermi level from 0.45 to 0.00 per eV per atom."]}, "run_times": {"this_property": ["r²SCAN single point with independent-particle optics (4 atoms, 2,916 k-points, 50 empty bands, spin-polarised): 6.9 min on 16 vCPUs (AMD EPYC)."]}}